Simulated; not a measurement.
{"title": "A matched pair for the selective deposition of Mo: MoO₂Cl₂, with SiMe(NMe₂)₃ as the inhibitor, on TiN(100) and on Al₂O₃", "precursor": "MoO₂Cl₂ [dichlorodioxomolybdenum]", "inhibitor": "SiMe(NMe₂)₃ [tris(dimethylamino)(methyl)silane]", "series": ["Selective deposition: MoO₂Cl₂ [dichlorodioxomolybdenum], after each inhibitor, on two surfaces. The first is bare TiN(100), and the second is amorphous Al₂O₃ with 7.2 OH per nm²"], "method": "Plane-wave PAW DFT, on periodic slabs. Learned potentials quenched any glass and proposed the poses and paths, and r²SCAN+rVV10 refined the lowest, so it gives the structures, bond lengths and charges. The other functionals' energies are single points on those structures, with hybrids only where the slab has a gap. A lower pose or path may exist, and only a few sorts of first reaction were searched. On a layer those were up to three sorts at what is left of the surface, and one attack on the inhibitor.", "known_errors": "Such calculations failed our test of whether they predict a measured selectivity. A kinetic rule, which we fixed beforehand, turned their energies into a call of growth on one surface, on the other, or with no selectivity. It was right for 22 of 50 published cases (44%), where always saying “no selectivity” is right for 25. Of the 25 selective cases it got 6 and had 3 backwards, and it called 9 of the other 25 selective. Where all the functionals agreed it was right for 19 of 38. On 24 further cases it got 11, as does that same guess. This tests the slabs, the energies and that rule together, and says nothing of any one energy's accuracy. The simpler comparisons of rates that are given here weren't tested themselves, and neither they nor the methods' agreement should be read as a forecast of whether or where a film grows. Each surface is one small, ideal patch, which is taken to stay as it is. A rate is that of the most reactive site that was found, however scarce, so a face with few such sites can seem as reactive as one with many. Steps, grain boundaries, dirt, later reactions, the precursor's decomposition in the gas and the growth of nuclei are left out, so a ratio of first steps' rates isn't a film's selectivity. This method's transition states missed our check against measurements: r²SCAN+rVV10 put 18 of 19, mostly of small molecules on silicon and metals, lower against the gas than experiments do, and was off by 0.38 eV on average (76% of their mean size, or 3.7 decades in a rate at 250 °C), and rev-vdW-DF2 by 0.30 eV (59%). A second check judged r²SCAN+rVV10's mean errors by pass marks that we fixed beforehand. Its measurements are mostly of small molecules, and its desorptions mostly of weakly bound ones, near 200 K. The 55 free-energy barriers to desorption from metals were 22% off, mostly too high, which passes, but is no better than guessing one value for all (rev-vdW-DF2 was 30% off, mostly too low, and misses). Without Au and Ag r²SCAN+rVV10's error is 32%, which would miss. The 31 on bare oxides and graphite were 18% off, which passes (rev-vdW-DF2 was 29% off, and misses). The 20 prefactors of desorption were 1.5 decades off, mostly too high, which only just passes, but is no better than guessing one value for all. The 16 free-energy barriers to a first reaction on metals were 26% off, mostly too low, which misses (rev-vdW-DF2 was 26% off, mostly too low, and misses). The 14 free-energy barriers to a layer's decomposition on metals were 51% off, mostly too high, which misses, and is no better than guessing one value for all (rev-vdW-DF2 was 50% off, and misses). The worst was four times too high, in a perfect layer that left its fragments no free site, and 3 more layers gave no value. The 10 chances that a precursor reacts at a collision were 4.2 decades off, too high in 8, which misses, and is no better than guessing one value for all (rev-vdW-DF2 was 4.0 decades off, too high in 8, and misses). About half of those references are our estimates from the dose that saturates a face, whereas the calculation is for its best site. The 12 chances that H₂ or CH₄ reacts at a collision with a metal were 1.6 decades off, too high in 12, which passes (rev-vdW-DF2 was 1.0 decades off, too high in 10, and passes). The 43 full layers' densities were 27% off, which misses. On metals the outcome was right for 42 of 43 molecules that react on heating, and 18 of 27 that leave whole, which misses. Another 5 of its slowest cases hadn't ended. No rate was checked for a precursor of Mo, Ru or Hf, on a native oxide, or for any precursor on a layer. The Al₂O₃ slab isn't in its lowest form. The values here count from the slab as it was prepared, unless they say otherwise.", "definitions": "Energies are electronic ones, in eV, with no zero-point term. A binding energy, a top and a reaction energy count from the surface and the molecule apart, and are negative where they lie lower. A reaction's top is its highest saddle, or what stands in for one, and its products may lie higher still. Its barrier is that top above the whole molecule's bound state, as it's given. No barrier was searched between that state and the gas or a path's start, so the desorption barrier is taken as the binding's size. A reaction's values are those of the site where its path was followed, and its product may lie lower at another. A table of the fastest reaction's rates takes each method's own fastest at each temperature. But on a layer each reaction's way in from the gas was followed too, and gives the top where it's the harder step. A layer's loss counts from the intact layer, with any co-reactant apart. It's that of one of the better-held molecules, so a weaker one may go sooner, and the last ones later. A method that has no value for it is given r²SCAN+rVV10's in the fates. Those and the uptakes are a freshly dosed layer's, before any co-reactant. A star marks what is bound to the surface, and ·H a molecule or ligand that has taken up a hydrogen.", "rates": {"about": "Rates are by transition-state theory, from each named method's energies on r²SCAN+rVV10's structures, with a value for each temperature. The spread is the range of the methods' logarithms. rev-vdW-DF2 and optB88-vdW are close kin, so their agreement shows little. Gases are ideal, with their translation, rigid rotation, symmetry number and spin. Calculated vibrations are r²SCAN+rVV10's harmonic ones, of the whole molecule and of the surface's light atoms that it engages. A small imaginary one counts as real, and any under 50 cm⁻¹ is raised to that. Estimated vibrations come from a rule of ours, which turns a gas's rigid motions into soft vibrations and is fitted to calculated ones, so their prefactors are only typical ones. On 919 calculated states, most of them outside that fit, it misses the free energy's thermal part by 12% on average (about 13-fold in a rate at 280 °C), and by far more with bulky ligands, so it's shifted to match a like calculated state where there is one. Every site is taken to cover 0.2 nm², to match the calculated one, to ignore its neighbours and to trap each molecule that strikes it while it's empty. Desorption follows from that by detailed balance. “At once” marks a constant over kT/h, about 10¹³ s⁻¹, where this theory fails and no spread is given. A reaction's rate is how fast an unreacted site is converted for good, if that were its only reaction. A product can fall back until its by-product leaves, or until a further step uses it up, which is assumed to take a second. Only the time that a site spends unreacted is counted, so a rate can exceed that step's. A layer's group that leaves as a molecule counts as lost only once it's in the gas. An H atom that splits off an arriving molecule on a metal is assumed not to return. The rate includes the wait for a molecule, so it can't exceed the collisions, and methods that all reach that limit may still differ on the barrier. Tunnelling, other conformers and a weakly bound molecule's free gliding are left out, so the spread isn't the whole error. These are single steps on an ideal face, and not rates of growth.", "celsius": [250, 400, 550], "pressures_Pa": {"precursor": 10, "inhibitor": 100}}, "surfaces": {"TiN(100)": {"is": "bare TiN(100)", "work_function_eV": {"r²SCAN+rVV10": 2.79}}, "Al₂O₃": {"is": "amorphous Al₂O₃ with 7.2 OH per nm²", "note": "This is one patch of 1.1 nm² of one glass, whose sites differ from each other and from other patches'.", "slab's_band_edges_from_the_vacuum_eV": {"r²SCAN+rVV10": {"highest_filled": -6.72, "lowest_empty": -2.14}, "HSE06-D3(BJ)": {"highest_filled": -7.6, "lowest_empty": -1.92}}}}, "precursor_on_the_clean_surfaces": {"TiN(100)": {"cell": "1.16 nm², 104 atoms before the gas, 3×3 k-points and 540 eV", "whole_molecule": {"held_by": "2 bonds between its O and the face's Ti, 1 bond between its Mo and the face's N and 2 bonds between its Cl and the face's Ti", "shortest_distances_Å": {"its O to the face's Ti": 1.91, "its Mo to the face's N": 2.03, "its Cl to the face's Ti": 2.45}, "its_most_stretched_bond": "Mo–Cl, by 13%", "bader_charge_of_the_bound_molecule_e": -1.6, "binding_energy_eV": {"r²SCAN+rVV10": -4.87, "rev-vdW-DF2": -4.16, "optB88-vdW": -4.36, "spread": "0.71 eV (15%)"}, "vibrations": "calculated", "desorption": {"log10_prefactor_per_second_at_400_C": 18.5, "log10_rate_constant_per_second": {"r²SCAN+rVV10": [-27.1, -16.9, -10.5], "rev-vdW-DF2": [-20.3, -11.6, -6.1], "optB88-vdW": [-22.2, -13.1, -7.4], "spread": [6.8, 5.3, 4.4]}}}, "fastest_reaction_by_r²SCAN+rVV10_at_400_C": {"equation": "MoO₂Cl₂ → MoO₂Cl* + Cl*", "doubts": ["Some of these results are doubtful; see the notes after them."], "sort": "scission of its Mo–Cl bond", "lengths_at_its_top_Å": {"Mo–Cl, parting": 4.0}, "bader_charge_of_the_gas's_atoms_at_its_end_e": -1.69, "barrier_eV": {"r²SCAN+rVV10": 0.91, "rev-vdW-DF2": 0.9, "optB88-vdW": 0.88, "spread": "0.03 eV (3%)"}, "top_eV": {"r²SCAN+rVV10": -3.95, "rev-vdW-DF2": -3.25, "optB88-vdW": -3.48, "spread": "0.70 eV (18%)"}, "reaction_energy_eV": {"r²SCAN+rVV10": -4.26, "rev-vdW-DF2": -3.53, "optB88-vdW": -3.77, "spread": "0.73 eV (17%)"}, "vibrations": "calculated", "log10_prefactor_per_second_at_400_C": 12.6, "notes_on_the_results": {"doubts": ["By r²SCAN+rVV10 at 400 °C its product mostly falls back, so its rate rests on the assumed further step, and would be higher if that is quicker."]}}, "log10_rate_of_the_fastest_reaction_per_site_per_second": {"r²SCAN+rVV10": [-5.3, -4.0, -3.2], "rev-vdW-DF2": [-5.5, -4.2, -3.3], "optB88-vdW": [-5.2, -3.9, -3.1], "spread": [0.3, 0.3, 0.2]}}, "Al₂O₃": "It isn't given here."}, "inhibitor_on_the_clean_surfaces": {"TiN(100)": {"cell": "1.16 nm², 104 atoms before the gas, 3×3 k-points and 510 eV", "whole_molecule": {"held_by": "2 bonds between its N and the face's Ti", "shortest_distances_Å": {"its N to the face's Ti": 2.57}, "its_most_stretched_bond": "Si–N, by 4%", "bader_charge_of_the_bound_molecule_e": -0.09, "binding_energy_eV": {"r²SCAN+rVV10": -1.31, "rev-vdW-DF2": -1.0, "optB88-vdW": -1.25, "spread": "0.31 eV (24%)"}, "vibrations": "calculated", "desorption": {"log10_prefactor_per_second_at_400_C": 21.0, "log10_rate_constant_per_second": {"r²SCAN+rVV10": [9.8, 12.3, "at once"], "rev-vdW-DF2": [12.8, "at once", "at once"], "optB88-vdW": [10.4, 12.8, "at once"], "spread": [3.0, null, null]}}}, "fastest_reaction_by_r²SCAN+rVV10_at_400_C": {"equation": "SiMe(NMe₂)₃ → C₇H₂₀N₃Si* + H*, by C–H scission, on the face's metal atoms", "doubts": ["Some of these results are doubtful; see the notes after them."], "sort": "scission of one of its C–H bonds on the face's metal atoms", "lengths_at_its_top_Å": {"C–H, parting": 1.69}, "bader_charge_of_the_gas's_atoms_at_its_end_e": -1.1, "barrier_eV": {"r²SCAN+rVV10": 1.67, "rev-vdW-DF2": 1.66, "optB88-vdW": 1.68, "spread": "0.02 eV (1%)"}, "reaction_energy_eV": {"r²SCAN+rVV10": -0.93, "rev-vdW-DF2": -0.41, "optB88-vdW": -0.75, "spread": "0.52 eV (56%)"}, "vibrations": "calculated", "log10_prefactor_per_second_at_400_C": 12.8, "notes_on_the_results": {"doubts": ["By r²SCAN+rVV10 at 400 °C its H could return within a second, so its rate holds only if that H is carried off."]}}, "other_reactions": [{"equation": "SiMe(NMe₂)₃ → SiMe(NMe₂)₂* + NMe₂*", "r²SCAN+rVV10": {"reaction_energy_eV": -1.24}, "notes_on_the_results": {"doubts": ["At 400 °C its product mostly falls back."]}}, {"equation": "SiMe(NMe₂)₃ → C₇H₂₀N₃Si* + H*, by C–H scission, with the H going to the face's N", "r²SCAN+rVV10": {"reaction_energy_eV": -0.41}, "notes_on_the_results": {"doubts": ["At 400 °C its product mostly falls back."]}}]}, "Al₂O₃": {"cell": "1.11 nm², 111 atoms before the gas, 1×1 k-points and 540 eV", "whole_molecule": {"held_by": "1 bond between its N and the face's Al and 1 hydrogen bond between its N and the face's H", "shortest_distances_Å": {"its N to the face's Al": 2.12, "its N to the face's H": 1.86}, "its_most_stretched_bond": "Si–N, by 6%", "bader_charge_of_the_bound_molecule_e": 0.05, "binding_energy_eV": {"r²SCAN+rVV10": -1.18, "rev-vdW-DF2": -1.0, "optB88-vdW": -1.29, "HSE06-D3(BJ)": -1.1, "ωB97M-V": -1.31, "spread": "0.31 eV (26%)"}, "vibrations": "calculated", "desorption": {"log10_rate_constant_per_second": {"r²SCAN+rVV10": [11.7, "at once", "at once"], "rev-vdW-DF2": ["at once", "at once", "at once"], "optB88-vdW": [10.6, 13.0, "at once"], "HSE06-D3(BJ)": [12.5, "at once", "at once"], "ωB97M-V": [10.4, 12.8, "at once"]}}}, "fastest_reaction_by_r²SCAN+rVV10_at_400_C": {"equation": "O–H* + SiMe(NMe₂)₃ → O–SiMe(NMe₂)₂* + HNMe₂", "sort": "exchange of its NMe₂ with the face's O–H", "lengths_at_its_top_Å": {"O–H, parting": 1.31, "H–N, forming": 1.18, "Si–O, forming": 2.85}, "barrier_eV": {"rev-vdW-DF2": 0.69, "optB88-vdW": 0.74, "HSE06-D3(BJ)": 0.82, "ωB97M-V": 0.94}, "vibrations": "calculated", "log10_prefactor_per_second_at_400_C": 11.7}, "other_reactions": [{"equation": "SiMe(NMe₂)₃ → SiMe(NMe₂)₂* + NMe₂*", "r²SCAN+rVV10": {"reaction_energy_eV": -1.32}, "notes_on_the_results": {"doubts": ["A path with a saddle 0.19 eV lower was passed over, for its poorer product or its other stages."]}}]}}, "inhibitor_layers": {"TiN(100)": {"form": "a layer of SiC₇H₂₀N₃ from SiMe(NMe₂)₃, held by C–Ti and N–Ti bonds (SiMe(NMe₂)₃ → SiC₇H₂₀N₃* + ½ H₂)", "doubts": ["Some of these results are doubtful; see the notes after them."], "molecules_in_the_cell": 2, "molecules_per_nm2": 1.1, "height_Å": 5.5, "bonds_to_the_face": {"C–Ti": {"for_each_molecule": 1.0, "mean_Å": 2.22}, "N–Ti": {"for_each_molecule": 2.0, "mean_Å": 2.45}}, "share_of_the_face_hidden_from_above": 0.67, "widest_opening_from_above_Å": 4.4, "widest_opening_with_one_missing_Å": 9.6, "energy_of_adding_the_first_eV": {"r²SCAN+rVV10": -0.92, "rev-vdW-DF2": -0.54, "optB88-vdW": -0.82, "spread": "0.38 eV (41%)"}, "notes_on_the_results": {"doubts": ["By r²SCAN+rVV10 this form wouldn't be taken up in 100 s at 100 Pa and then stay for a second, between 100 and 300 °C, so the layer may not form.", "The program warned of the cell with 1 molecule (density in vacuum).", "The program warned of the cell with 2 molecules (density in vacuum).", "The program warned of the cell with 3 molecules (density in vacuum)."]}}, "Al₂O₃": {"form": "a layer of SiC₅H₁₅N₂ from SiMe(NMe₂)₃, held by Si–O bonds, in place of some of the face's H (SiMe(NMe₂)₃ + H* → SiC₅H₁₅N₂* + C₂H₇N)", "molecules_in_the_cell": 2, "height_Å": 4.2, "bonds_to_the_face": {"Si–O": {"for_each_molecule": 1.0, "mean_Å": 1.61}}, "hydrogen_bonds": {"the face's O–H to its N": {"for_each_molecule": 0.5, "mean_Å": 1.62}}, "share_of_the_face_hidden_from_above": 0.8, "widest_opening_with_one_missing_Å": 6.2, "face's_protons_left_in_the_cell": {"O–H": 6}, "energy_of_adding_the_first_eV": {"r²SCAN+rVV10": -1.54, "rev-vdW-DF2": -1.4, "optB88-vdW": -1.62, "HSE06-D3(BJ)": -1.61, "ωB97M-V": -1.51, "spread": "0.22 eV (14%)"}, "loss_by_heat": {"equation": "C₅H₁₅N₂OSi* + H* → C₅H₁₆N₂OSi", "top_eV": {"r²SCAN+rVV10": 0.86, "optB88-vdW": 0.82, "HSE06-D3(BJ)": 0.87, "ωB97M-V": 0.9}, "note": "In r²SCAN+rVV10 its top is crossed far faster than this, and the rate is set by the escape of what leaves.", "reaction_energy_with_the_by_product_adsorbed_eV": {"r²SCAN+rVV10": 0.82, "rev-vdW-DF2": 0.74, "optB88-vdW": 0.76, "HSE06-D3(BJ)": 0.83, "ωB97M-V": 0.8, "spread": "0.09 eV (11%)"}, "reaction_energy_with_the_by_product_in_the_gas_eV": {"r²SCAN+rVV10": 1.99, "rev-vdW-DF2": 1.76, "optB88-vdW": 2.11, "HSE06-D3(BJ)": 2.12, "ωB97M-V": 2.04, "spread": "0.36 eV (18%)"}, "vibrations": "calculated", "log10_rate_per_molecule_per_second": {"r²SCAN+rVV10": [1.4, 5.5, 8.0], "rev-vdW-DF2": [3.7, 7.3, 9.3], "optB88-vdW": [0.3, 4.6, 7.3], "HSE06-D3(BJ)": [0.2, 4.6, 7.3], "ωB97M-V": [0.9, 5.1, 7.7], "spread": [3.5, 2.7, 2.0]}}}}, "precursor_on_a_full_layer": {"TiN(100)": "It wasn't calculated, since this layer isn't shown to stay at any of these temperatures, by any of the methods.", "Al₂O₃": {"note": "These take the layer as given, though r²SCAN+rVV10 doesn't show it to stay at 250 or 400 or 550 °C.", "cell": "1.11 nm², with 155 atoms in the slab and its layer, 1×1 k-points and a cutoff of 540 eV", "whole_molecule": {"held_by": "bonding of its Mo to an inhibitor's N, hydrogen bonding of its O to the face's H and hydrogen bonding of its Cl to the face's H", "shortest_distances_Å": {"its O to the face's H": 1.77, "its Mo to an inhibitor's N": 2.28}, "height_of_its_Mo_above_the_undisturbed_layer's_highest_heavy_atom_Å": -1.2, "bader_charge_of_the_bound_molecule_e": -0.32, "binding_energy_eV": {"r²SCAN+rVV10": -1.28, "rev-vdW-DF2": -1.04, "optB88-vdW": -1.28, "HSE06-D3(BJ)": -1.27, "spread": "0.24 eV (19%)"}, "vibrations": "estimated", "desorption": {"log10_prefactor_per_second_at_400_C": 18.0, "log10_rate_constant_per_second": {"r²SCAN+rVV10": [6.1, 8.8, 10.5], "rev-vdW-DF2": [8.5, 10.6, 11.9], "optB88-vdW": [6.1, 8.8, 10.4], "HSE06-D3(BJ)": [6.2, 8.9, 10.5], "spread": [2.4, 1.5]}}}, "fastest_reaction_by_r²SCAN+rVV10_at_400_C": {"equation": "O–H* + MoO₂Cl₂ → O–MoO₂Cl* + HCl", "doubts": ["Some of these results are doubtful; see the notes after them."], "sort": "exchange of its Cl with the face's O–H", "lengths_at_its_top_Å": {"O–H, parting": 1.34, "H–Cl, forming": 1.45, "Mo–O, forming": 1.92}, "barrier_eV": {"r²SCAN+rVV10": 1.14, "rev-vdW-DF2": 1.17, "optB88-vdW": 1.16, "HSE06-D3(BJ)": 1.14, "spread": "0.03 eV (3%)"}, "top_eV": {"r²SCAN+rVV10": -0.14, "rev-vdW-DF2": 0.13, "optB88-vdW": -0.12, "HSE06-D3(BJ)": -0.13, "spread": "0.27 eV (193%)"}, "reaction_energy_with_the_by_product_in_the_gas_eV": {"r²SCAN+rVV10": -0.17, "rev-vdW-DF2": 0.0, "optB88-vdW": -0.18, "HSE06-D3(BJ)": -0.3, "spread": "0.30 eV (176%)"}, "desorption_barrier_of_the_by_product_eV": {"r²SCAN+rVV10": 0.37, "rev-vdW-DF2": 0.26, "optB88-vdW": 0.36, "HSE06-D3(BJ)": 0.24, "spread": "0.13 eV (35%)"}, "vibrations": "calculated and estimated", "log10_prefactor_per_second_at_400_C": 13.2, "notes_on_the_results": {"doubts": ["Other bonds changed too, or an inhibitor was pushed up, and the energies include that."]}}, "log10_rate_of_the_fastest_reaction_per_site_per_second": {"r²SCAN+rVV10": [0.3, 0.0, -0.1], "rev-vdW-DF2": [-2.3, -2.0], "optB88-vdW": [0.1, -0.1, -0.3], "HSE06-D3(BJ)": [0.2, -0.1, -0.2]}, "other_reactions": [{"equation": "O–[C₅H₁₅N₂Si]* + MoO₂Cl₂ → O–MoOCl₂(O[C₅H₁₅N₂Si])*, where the inhibitor's group is in square brackets", "doubts": ["Some of these results are doubtful; see the notes after them."], "r²SCAN+rVV10": {"top_eV": 0.02, "reaction_energy_eV": -0.77}, "notes_on_the_results": {"doubts": ["At 400 °C its product mostly falls back.", "Other bonds changed too, or an inhibitor was pushed up, and the energies include that."]}}]}}, "precursor_on_a_layer_with_one_molecule_missing": {"TiN(100)": "It wasn't calculated, since this layer isn't shown to stay at any of these temperatures, by any of the methods.", "Al₂O₃": {"note": "These take the layer as given, though r²SCAN+rVV10 doesn't show it to stay at 250 or 400 or 550 °C.", "cell": "1.11 nm², with 133 atoms in the slab and its layer, 1×1 k-points and a cutoff of 540 eV", "whole_molecule": {"held_by": "bonding of its O to the face's Al and bonding of its Mo to the face's O", "shortest_distances_Å": {"its Mo to the face's O": 2.19, "its O to the face's Al": 1.98}, "bader_charge_of_the_bound_molecule_e": -0.22, "binding_energy_eV": {"r²SCAN+rVV10": -1.53, "rev-vdW-DF2": -1.23, "optB88-vdW": -1.48, "HSE06-D3(BJ)": -1.54, "spread": "0.31 eV (20%)"}, "vibrations": "estimated", "desorption": {"log10_prefactor_per_second_at_400_C": 17.9, "log10_rate_constant_per_second": {"r²SCAN+rVV10": [3.5, 6.7, 8.7], "rev-vdW-DF2": [6.3, 8.9, 10.5], "optB88-vdW": [3.9, 7.1, 9.0], "HSE06-D3(BJ)": [3.3, 6.6, 8.6], "spread": [3.0, 2.3, 1.9]}}}, "fastest_reaction_by_r²SCAN+rVV10_at_400_C": {"equation": "O–H* + MoO₂Cl₂ → O–MoO₂Cl* + HCl", "doubts": ["Some of these results are doubtful; see the notes after them."], "sort": "exchange of its Cl with the face's O–H", "lengths_at_its_top_Å": {"O–H, parting": 1.25, "H–Cl, forming": 1.52, "Mo–O, forming": 1.9}, "barrier_eV": {"r²SCAN+rVV10": 0.55, "rev-vdW-DF2": 0.38, "optB88-vdW": 0.42, "HSE06-D3(BJ)": 0.48, "spread": "0.17 eV (31%)"}, "top_eV": {"r²SCAN+rVV10": -0.98, "rev-vdW-DF2": -0.85, "optB88-vdW": -1.06, "HSE06-D3(BJ)": -1.06, "spread": "0.21 eV (21%)"}, "reaction_energy_with_the_by_product_in_the_gas_eV": {"r²SCAN+rVV10": -0.78, "rev-vdW-DF2": -0.7, "optB88-vdW": -0.82, "HSE06-D3(BJ)": -0.91, "spread": "0.21 eV (27%)"}, "desorption_barrier_of_the_by_product_eV": {"r²SCAN+rVV10": 0.73, "rev-vdW-DF2": 0.72, "optB88-vdW": 0.83, "HSE06-D3(BJ)": 0.72, "spread": "0.11 eV (15%)"}, "vibrations": "calculated and estimated", "log10_prefactor_per_second_at_400_C": 13.2, "notes_on_the_results": {"doubts": ["Other bonds changed too, or an inhibitor was pushed up, and the energies include that."]}}, "log10_rate_of_the_fastest_reaction_per_site_per_second": {"r²SCAN+rVV10": [4.2, 4.2, 4.1], "rev-vdW-DF2": [4.2, 4.1, 3.9], "optB88-vdW": [4.2, 4.2, 4.1], "HSE06-D3(BJ)": [4.2, 4.2, 4.1], "spread": [0.0, 0.1, 0.2]}, "other_reactions": [{"equation": "O–[C₅H₁₅N₂Si]* + MoO₂Cl₂ → O–MoO₂Cl* + [C₅H₁₅N₂Si]Cl, where the inhibitor's group is in square brackets", "doubts": ["Some of these results are doubtful; see the notes after them."], "r²SCAN+rVV10": {"top_eV": -0.42, "reaction_energy_with_the_by_product_in_the_gas_eV": 0.29}, "notes_on_the_results": {"doubts": ["Its saddle wasn't followed down to the reactants and the products."]}}]}}, "comparison": {"about": "These are calculated steps on ideal slabs, and no forecast of whether or where a film grows, even where the methods agree. A rule that we built on such steps called 22 of 50 published cases of selective deposition rightly (44%), where always saying “no selectivity” gets 25. What follows comes from the same states as the rates above. The precursor's uptake is how often an empty site gains it for at least a second. Where the bound molecule stays that long, every collision is assumed to count, less any that a calculated saddle before that state turns back. Otherwise it's the collisions times the chance of its likeliest reaction that leaves its central atom there. It has a range where a product can fall back or carry that atom off, or where the whole molecule, if it ignored its neighbours, would fill most sites but leaves within a second, as the further step that uses that state up takes a second or no time. Where r²SCAN+rVV10 has a by-product leave within that second, its calculated exit is the further step, and gives no range. By our own criterion the inhibitor stays where a lone molecule takes the layer's form within 100 s at 100 Pa, and then can't return to the gas within a second. A form that loses an H to a metal, or an acidic one to a bare metallic nitride's N or a metal's adsorbed O (whose hop to the metal is assumed), stays instead unless it's over 0.2 eV uphill in free energy, with that H adsorbed or gone as H₂ at 0.1 Pa, and always where we lack the H's energy. The layer is then taken to be complete, unless heat removes one of its molecules, or takes one over the top of a scission on a metal (other than a β hydrogen's), within a second, which may only thin it, and the precursor then has no rate. Nor has it where a form that wouldn't last crosses such a top, or loses one of two fragments other than H, sooner than it returns to the gas. Otherwise, where no form stays the surface is taken to be clean, though a few molecules may still break there, and where only another form does, whose layer wasn't calculated, the precursor has no rate. A layer is full by our own cut-off on what a further molecule gains, and a missing molecule's site is as it was before the inhibitor came. Further bonds, cross-links and reactions of a molecule's leftover ligands are left out, and only a few sorts of loss were searched. A form that has given off a by-product is assumed not to return, though on a hydroxylated oxide it might, by taking a neighbouring OH's proton.", "the_inhibitor's_fate": {"TiN(100)": {"r²SCAN+rVV10": ["reacts too slowly to stay", "doesn't stay", "doesn't stay"], "rev-vdW-DF2": ["doesn't stay", "doesn't stay", "doesn't stay"], "optB88-vdW": ["reacts too slowly to stay", "doesn't stay", "doesn't stay"]}, "Al₂O₃": {"rev-vdW-DF2": ["reacts too slowly to stay", "reacts too slowly to stay", "reacts too slowly to stay"], "optB88-vdW": ["thins or decomposes", "thins or decomposes", "reacts too slowly to stay"], "HSE06-D3(BJ)": ["reacts too slowly to stay", "reacts too slowly to stay", "reacts too slowly to stay"], "ωB97M-V": ["thins or decomposes", "reacts too slowly to stay", "reacts too slowly to stay"]}}, "at_400_C": {"the inhibitor": "By r²SCAN+rVV10, on TiN(100) the inhibitor doesn't stay, and on Al₂O₃ it reacts too slowly to stay. On Al₂O₃ the inhibitor would react in about 10^2.5 s, so a longer dose or a slightly lower barrier would leave some of it. By optB88-vdW, on Al₂O₃ it thins or decomposes."}}, "run_times": {"about": "Measured hours of all the calculations that this pair draws on, most of which other records share. A card is a GPU.", "programs": ["dft", "dft", "PET-MAD-S 1.6.0", "simple-dftd3 1.7"], "r²SCAN+rVV10": {"core_hours": 1099.75}, "rev-vdW-DF2": {"core_hours": 73.45}, "optB88-vdW": {"core_hours": 82.12}, "HSE06-D3(BJ)": {"core_hours": 35.18, "card_hours": 0.01}, "ωB97M-V": {"core_hours": 43.64, "card_hours": 0.01}, "searches, and other runs": {"core_hours": 462.66, "card_hours": 0.21}}}